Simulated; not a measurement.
{"formula": "AgInSe2", "space_group": "I-42d", "property": "the electronic and static permittivities, Born charges and optical vibrations at Γ", "method": {"name": "the dielectric response, starting from the crystal as relaxed in revPBE+D3", "program": "our DFT code", "as_run": ["Our DFT code calculated the response to a field and the vibrations at Γ by perturbation theory in revPBE+D3, for the relaxed crystal."], "in_general": "Perturbation theory gives the electronic permittivity and, except in most magnets, the Born charges. Where it can't take the ground state's functional, another stands in. Harmonic vibrations give the ions' part. Against measurements, r²SCAN's electronic permittivity was typically 5% off (HSE06's 2%), at worst 31% high or 66% low, and the top frequency 3%. Across 120 crystals, r²SCAN's static permittivity was typically 4% off below 20, and 21% above. Our DFT code gives the electrons' response and force constants. A repeat uses VASP. Our own scripts take slopes where runs give only forces or Berry phases, impose symmetry and sum rules, find the modes, and apply Gonze and Lee's formulas.", "caveats": ["In our tests r²SCAN's ε∞ was 7% above measurement in GaAs, but 29% in Cu₂O, whose band edge has d states."]}, "notes": ["Our DFT code calculated the response to a field and the vibrations at Γ by perturbation theory in revPBE+D3, for the relaxed crystal."], "caution": "Some of these results are doubtful; see the notes after them.", "structure": {"cell": {"a": 6.106, "c": 11.776}, "sites": [["Ag", "4a", 0, 0, 0], ["In", "4b", 0, 0, 0.5], ["Se", "8d", 0.2524, 0.25, 0.125]], "relaxed_in": "revPBE+D3", "starting_structure": "a measured one from the Crystallography Open Database"}, "values": {"electronic_permittivity": null, "static_permittivity": null, "refractive_index": null, "birefringence": null, "lowest_optical_vibration_at_Γ_in_cm⁻¹": null, "highest_vibration_at_Γ_without_the_longitudinal_shift_in_cm⁻¹": null, "highest_vibration_at_Γ_with_the_longitudinal_shift_in_cm⁻¹": null}, "notes_on_the_results": {"notes": ["This tool's values are printed only as calculated, and are too unsure to count as results. In revPBE+D3 the gap is only 0.06 eV, which is under the limit that we set for relying on the response to a field. The response to a field didn't converge with the k-points. Our DFT code puts the error of ε∞ at 25.", "Electronic permittivity ε∞, with the ions held: 10.60 in the plane of a and b and 12.60 along c, with a mean of 11.27. Well below the gap and above the vibrations, the mean gives a refractive index of 3.357, and the birefringence is 0.294, with the higher index for a field along c. In revPBE+D3, whose gaps are usually too narrow, the least direct gap is only 0.06 eV, so the index and the figures that follow from it may be too large. In our tests r²SCAN's ε∞ was 7% above measurement in GaAs, but 29% in Cu₂O, whose band edge has d states.", "Born charges in e, as means over directions: Ag +1.33, In +2.84, Se −2.08 (principal values −2.97, −1.82 and −1.46).", "The static permittivity is too unsure to count as a result. A polar vibration, at 8i cm⁻¹, is too near zero to tell whether the crystal would distort, since for such a vibration a real frequency under 20 cm⁻¹ can't be told from an imaginary one. From the electrons and the real vibrations alone, the static permittivity would be 13.2 in the plane of a and b and 15.8 along c, with a mean of 14.1.", "Optical vibrations at Γ, without the longitudinal shift, in cm⁻¹: 8i* (×2), 36*, 49, 56* (×2), 118* (×2), 130, 152*, 154, 163* (×2), 167, 186, 200* (×2), 206, 210*, 212* (×2). Those marked * are infrared-active. The lowest one's kinetic energy is 61% Ag and 30% Se, and the highest one's 67% Se and 33% In. With the field that a long polar wave brings, the highest frequency in any direction is 222 cm⁻¹."], "on_the_method": {"caveats": ["This tool's values are printed only as calculated, and are too unsure to count as results.", "In revPBE+D3, whose gaps are usually too narrow, the least direct gap is only 0.06 eV, so the index and the figures that follow from it may be too large.", "The static permittivity is too unsure to count as a result. A polar vibration, at 8i cm⁻¹, is too near zero to tell whether the crystal would distort, since for such a vibration a real frequency under 20 cm⁻¹ can't be told from an imaginary one."]}}, "run_times": {"this_calculation": ["Our DFT code, revPBE+D3 DFPT Γ-point phonons, permittivity and Born charges with their ground state (8 atoms, 200 k-points, 800-point k-mesh for the field's response in a reduced basis): 3.4 min on 16 vCPUs (AMD EPYC).", "Our DFT code, revPBE+D3 DFPT permittivity and Born charges with their ground state (8 atoms, 800 k-points, 1,920-point k-mesh for the field's response in a reduced basis): 4.0 min on 32 vCPUs (AMD EPYC).", "Our DFT code, revPBE+D3 DFPT Γ-point phonons with their ground state (8 atoms, 800 k-points): 21 min on 16 vCPUs (Intel Xeon).", "Together these used 8.5 vCPU-hours."]}}